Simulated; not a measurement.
{"property": "core-level binding energies and their shifts (XPS)", "surface": "amorphous Al₂O₃ with 7.2 OH per nm²", "species": "HCHO (formaldehyde), adsorbed whole. Its O is bonded to 1 Al of the surface.", "structure_from": "r²SCAN+rVV10 in our DFT code relaxed it, after a search with a learned potential. It's the lowest structure found in which the adsorbate stays whole, but the search also met a lower product of a reaction. In that functional it lies at -0.93 eV from the clean slab and the free adsorbate.", "series": ["Core levels after adsorption of aldehydes and ketones on amorphous Al₂O₃ with 7.2 OH per nm², changing the groups on the carbonyl", "Core levels after adsorption of HCHO on hydroxylated amorphous oxides, changing the oxide"], "slab": "The slab was cut from a glass that the learned potential PET-MAD-S 1.6 quenched from the melt, and that r²SCAN+rVV10 relaxed to zero stress. Its lower part is held, and carries three split water molecules. That potential placed the water, and annealed the slab, and r²SCAN+rVV10 then chose among several forms. Here its cell has 36 Al, 62 O, 16 H and C in all, on 1.11 nm², which makes 0.90 of the added species per nm². This is one patch of 1.1 nm² of one glass, whose sites differ from each other and from other patches'. The clean face is metastable, as a rearranged form of a slab of 111 atoms lies about 1.0 eV lower in r²SCAN+rVV10.", "definition": "A binding energy is the energy that takes one electron out of that atom's core shell, with the other electrons relaxed and the nuclei held, as in the main line of an X-ray photoelectron spectrum (XPS). It counts from the clean face's vacuum level, with the substrate's own lines held where they are on the clean face, as spectra are aligned in practice. A measured spectrum counts from the sample's Fermi level, and so lies several eV lower, so it's the distances between the lines here, the substrate's included, that compare with one. A shift is this line less the other, so that a positive one is a higher binding energy. Its initial-state part is the change in the depth of the shell's Kohn–Sham level without a hole, and its final-state part is the rest, which is negative where the hole is better screened. Satellites, multiplets and vibrations are left out.", "method": "Plane-wave PAW DFT in VASP 6.6.1, in r²SCAN, HSE06 and PBEsol, all on that one structure, with a cutoff of 450 eV, real-space projectors, Gaussian smearing of 0.05 eV, the Γ point, and the Coulomb kernel cut off across the vacuum. The PAW files are Al_GW, O, H and C. Each energy is the difference of two self-consistent total energies, with and without the hole (ΔSCF). The hole is spherical and has no spin, and the rest of the core is frozen. The runs have no spin. The electron leaves the slab. Our own classical correction turns the thin slab, with a hole in every cell, into a thick solid with one hole. It treats the hole as a charge in a layered dielectric (after Komsa and Pasquarello, Phys. Rev. Lett. 110, 095505, 2013), whose permittivity is the slab's own answer to a field in r²SCAN. With a hole the bands' fillings are held, with few or no empty bands, so VASP's warnings of too few bands and of their order are expected. The energy is minimised until a step gains under 3 meV, or for at most 16 steps (twice, if those still gain over 30), in PBEsol from the ground state's orbitals, and then in each other functional from the last one's. That aims at the state which grows out of the ground state, though where the hole pulls an empty level down, electrons can drift into it. Charges are Bader's, from critic2, and count the hole's own. They're only a rough guide to a shift, since a hole makes its atom's basin swell, and the border between two atoms of one element moves easily. So a species' gain of Bader electrons overstates what the hole draws from the slab, most of all where its atom is bonded to the surface. A bond here is a distance within about 0.4 Å of the sum of two covalent radii.", "scale": "The calculation gives only differences, so each functional is made to match one measured line of each element, which no shift depends on: O 1s at 539.9 eV in H2O gas (as given by Ozaki et al., 2016); C 1s at 290.84 eV in CH4 gas (as given by Wang and Chong, 2025); Al 2p3/2 at 72.7 eV from the Fermi level in aluminium (as given by Preobrajenski et al., 2021), with HSE06 made to match r²SCAN on AlCl3 gas instead. ", "known_errors": "Our lab check was on OH, water and small molecules on oxides, half of them on TiO₂. r²SCAN missed 14 measured shifts between two lines of one element in one sample by 0.30 eV on average, or 11% of their mean size (HSE06 by 0.31 eV and PBEsol by 0.29 eV), and by 1.1 at most, and had the right sign in 14 of the 14 of 0.2 eV or more. It missed 4 distances between lines of unlike elements by 0.34 eV on average, or 0.16% (HSE06 by 0.26 eV and PBEsol by 0.53 eV), and by 0.5 at most. That met our own marks. The scale of Al is set in a metallic crystal, and carries over to other materials less well. On such scales r²SCAN's binding energies of gases were off from measurements by -0.1 to +0.1 eV for Sn, -1.2 to -0.3 eV for Ti, -1.1 to -0.3 eV for Cr, +0.3 to +0.4 eV for Fe and +0.2 to +0.9 eV for Co (at most 0.3%), and no other element was tested. A distance between such a line and another element's has that error too, and shifts between like compounds should be surer. On the molecules by which we chose the PAW files, r²SCAN's shifts differed on average from those of all-electron PySCF, whose whole core relaxes, by 0.03 eV for O (2%; 8 molecules; 0.05 eV in the final-state part alone), 0.05 eV for C (1%; 10 molecules; 0.03 eV in the final-state part alone) and 0.15 eV for Al (6%; 6 molecules; 0.09 eV in the final-state part alone). In tests on a few insulators and semiconductors, a line moved by 0.03 eV on average and 0.16 at most with the holes twice as far apart, at the same coverage (21 holes, in PBEsol); by 0.03 eV on average and 0.10 at most with a thicker slab (9 holes, in PBEsol); by 0.01 eV on average and 0.08 at most with a finer k-mesh (15 holes, in PBEsol); by 0.03 eV on average and 0.13 at most with a cutoff of 600 eV and exact projectors (9 holes, in r²SCAN). Between our thin slabs of one compound, the distance of the substrate's own lines from each other varies by up to about 0.4 eV (0.7 in SrTiO₃). No shift of a surface species from a free molecule was checked against measurements, and such a one also has the error of the face's vacuum level. The lines are for this coverage, and include the field of the species in the other cells. In three PBEsol tests outside metals, a quarter of the coverage moved a line by 0.14 to 0.37 eV, or 14 to 27% of the species' change to the vacuum level. A line also depends on its structure: bonds 0.02 Å shorter moved one molecule's Hf 4f by 0.22 eV.", "substrate": {"about": "Its own lines are of a hole on one atom near the clean slab's middle, which is only 5 Å under its outermost atoms, moved by their initial-state shifts to the mean of that element's atoms there.", "binding_energy_eV": {"Al 2p3/2": {"r²SCAN": 79.2, "HSE06": 79.16, "PBEsol": 78.93}, "O 1s": {"r²SCAN": 536.03, "HSE06": 535.99, "PBEsol": 536.04}}, "standard_deviation_of_those_atoms'_levels_in_r²SCAN_eV": {"Al": 0.38, "O": 0.44}, "electronic_permittivity_in_the_slab's_middle_in_r²SCAN": 2.8, "change_of_the_vacuum_level_from_the_clean_face's_in_r²SCAN_eV": -0.55}, "lines": [{"line": "O 1s", "atom": "O1", "which_is": "O in HCHO, bonded to C, and to Al of the surface", "atoms_like_it_with_itself": 1, "bond_lengths_ang": {"C": [1.22], "surface Al": [2.02]}, "height_over_the_clean_face's_outermost_heavy_atom_ang": -0.1, "rerun": "So r²SCAN and HSE06 were run again from r²SCAN's own ground state, which stops sooner, with less of that transfer, and those are the values here. Where a transfer is real, the first value may be the better one. PBEsol's correction for the images takes the new dipole too. At first r²SCAN gave 538.80 eV.", "doubt": "Its energy was slow to settle, probably as electrons drifted into a level that the hole pulls down. So every functional's value may include some or all of that transfer, and a measured line may be split, or lie higher. ", "binding_energy_eV": {"r²SCAN": 539.37, "PBEsol": 539.21}, "shifts": [{"from": "the substrate's own line", "eV": {"r²SCAN": 3.34, "HSE06": 3.37, "PBEsol": 3.17}, "initial-state_part_in_r²SCAN_eV": 2.94, "final-state_part_in_r²SCAN_eV": 0.4}, {"from": "free HCHO's O bonded to C", "eV": {"r²SCAN": -0.08, "HSE06": -0.07, "PBEsol": -0.4}, "initial-state_part_in_r²SCAN_eV": 1.78, "final-state_part_in_r²SCAN_eV": -1.86}], "in_r²SCAN": {"bader_charge_without_and_with_the_hole_e": [-1.21, -0.72], "species'_gain_of_bader_electrons_with_the_hole": 0.47, "correction_for_the_hole's_images_already_included_eV": 2.86}}, {"line": "C 1s", "atom": "C2", "which_is": "C in HCHO, bonded to 2 H and O", "atoms_like_it_with_itself": 1, "bond_lengths_ang": {"H": [1.1, 1.1], "O": [1.22]}, "height_over_the_clean_face's_outermost_heavy_atom_ang": 0.8, "binding_energy_eV": {"r²SCAN": null, "HSE06": null, "PBEsol": null}}, {"line": "Al 2p3/2", "atom": "Al3", "which_is": "surface Al bonded to 5 O, and to O of the species", "atoms_like_it_with_itself": 1, "bond_lengths_ang": {"O": [1.83, 1.88, 1.88, 1.94, 2.05], "species O": [2.02]}, "height_over_the_clean_face's_outermost_heavy_atom_ang": -2.0, "binding_energy_eV": {"r²SCAN": 79.93, "HSE06": 79.91, "PBEsol": 79.64}, "shifts": [{"from": "the substrate's own line", "eV": {"r²SCAN": 0.74, "HSE06": 0.75, "PBEsol": 0.7}, "initial-state_part_in_r²SCAN_eV": 0.57, "final-state_part_in_r²SCAN_eV": 0.17}], "in_r²SCAN": {"bader_charge_without_and_with_the_hole_e": [2.52, 2.97], "correction_for_the_hole's_images_already_included_eV": 2.71}}], "agreement_of_the_functionals": {"shifts_whose_sign_they_agree_on": 2, "shifts_whose_sign_they_disagree_on": 0, "other_shifts_within_0.1_eV_of_zero_in_one_or_more": 1, "their_mean_span": "0.19 eV, or 14% of the shifts' mean size"}, "clean_face's_top_atoms'_binding_energies_in_r²SCAN_eV": ["O bonded to H and 2 Al, 1.3 Å deep: 537.32", "O bonded to H and 2 Al, 2.4 Å deep: 537.54", "Al bonded to 5 O, 1.4 Å deep: 79.40", "Al bonded to 5 O, 3.2 Å deep: 79.84", "O bonded to H and Al, 0.0 Å deep: 536.31", "O bonded to H and Al, 0.5 Å deep: 537.19", "O bonded to H and 3 Al, 2.9 Å deep: 537.35", "Al bonded to 6 O, 2.8 Å deep: 79.67", "O bonded to 3 Al, 2.8 Å deep: 535.97", "O bonded to 3 Al, 2.8 Å deep: 536.76", "Al bonded to 4 O, 3.0 Å deep: 79.31", "O bonded to 2 Al, 2.5 Å deep: 535.84"], "structure": {"about": "In Å, with z along the outward normal. The atoms with lines are numbered, and the rest of the species and the slab's nearest atoms follow.", "cell_ang": [[10.363, 0.0, 0.0], [-0.074, 10.699, 0.0], [0.0, 0.0, 24.0]], "atoms": ["O1 0.00 0.00 0.00", "C2 0.79 -0.42 0.83", "Al3 0.57 0.16 -1.93", "H 1.80 -0.73 0.55", "H 0.46 -0.51 1.87", "O 1.61 -1.34 -1.86", "O 1.90 1.32 -1.29", "O -1.00 -0.79 -2.35", "O -0.56 1.67 -2.38", "O 1.56 0.46 -3.70", "H 1.62 2.17 -0.90", "O 2.99 -2.93 0.11", "Al -1.89 0.65 -2.91", "Al 2.57 -1.12 -3.43", "H 3.89 -2.60 0.14", "Al 2.92 1.54 -2.81", "Al 2.14 -2.98 -1.40", "Al -1.01 -2.13 -3.49", "Al 0.03 3.00 -3.35", "O 0.64 -2.36 -4.05", "O 3.86 0.01 -2.71", "O 1.77 3.16 -3.28"]}, "run_times": ["the ground state of a slab in VASP, in PBEsol and then r²SCAN and then HSE06, with its answer to a field (115 atoms): 846 s on 16 vCPUs (AMD EPYC).", "a core hole of a slab in VASP, in PBEsol and then r²SCAN and then HSE06, 3 runs (115 atoms): 302 to 884 s each on 16 vCPUs (AMD EPYC, Intel Xeon).", "a core hole of a slab in VASP, in r²SCAN and then HSE06 (115 atoms): 942 s on 16 vCPUs (AMD EPYC)."]}